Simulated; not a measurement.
{"formula": "La2ScInO6", "space_group": "P2_1/c", "property": "phonon spectrum", "method": {"name": "harmonic phonons by finite displacements in r²SCAN", "program": "The DFT code for the forces and phonopy 4.13 for the interpolation, with our own scripts for the force constants and sums", "known_error": "In our tests of r²SCAN on insulators without moments, the highest optical frequency at Γ, without any longitudinal shift, was typically 1.3% from the measured one (91 crystals) and the entropy at 298 K 1.2% (62), with nine in ten within about 6 and 4%, but one soft polar mode was 30% too low."}, "notes": ["The force constants are from frozen waves at 8 distinct wavevectors, on a superlattice that is at least 11 Å across.", "The LO–TO splitting is from Born charges and ε∞ found by perturbation theory with r²SCAN.", "The sums over the modes are given whether or not the crystal survives to each temperature, and leave out anharmonicity and thermal expansion.", "An instability between the calculated wavevectors could be missed, as could a weak one to a uniform strain.", "The Debye temperature is that of a Debye spectrum with the same mean frequency, and can lie far from the usual one, which rests on the sound waves.", "The dispersion's lines are in the reciprocal axes of the conventional cell, and run from Γ up to the wave that doubles the primitive cell. A point with * is interpolated, which is least sure for the lowest branches, and can make a real mode imaginary. At ζ = 0 the longitudinal modes have their shift for that direction.", "Wavevectors q are in the reciprocal axes of the conventional cell.", "The remaining notes are on the crystal's structure and ground state.", "The gap in r²SCAN is typically 20 to 30% too narrow, by our tests."], "structure": {"cell": {"a": 5.706, "b": 5.872, "c": 9.969, "beta": 124.92}, "sites": [["La", "4e", 0.2638, 0.0488, 0.7507], ["Sc", "2a", 0, 0, 0], ["In", "2d", 0.5, 0, 0.5], ["O", "4e", 0.1403, 0.0385, 0.2457], ["O", "4e", 0.2536, 0.7056, 0.0574], ["O", "4e", 0.3504, 0.1971, 0.0545]], "relaxed_in": "r²SCAN", "starting_structure": "a calculated one from the Alexandria database"}, "values": {"has_imaginary_modes": false, "highest_frequency_cm-1": 643, "optical_frequencies_at_gamma_cm-1": [85, 102, 102, 105, 108, 118, 122, 127, 135, 138, 143, 147, 148, 156, 159, 177, 199, 207, 217, 220, 222, 228, 242, 249, 262, 277, 277, 297, 297, 302, 305, 322, 324, 328, 329, 336, 353, 355, 381, 392, 393, 396, 437, 443, 443, 450, 468, 485, 487, 495, 498, 506, 510, 526, 588, 630, 643], "frequencies_at_zone_boundary_cm-1": {"q = (0, 0, 1/2)": [64, 64, 69, 69, 92, 92, 105, 105, 119, 119, 128, 128, 141, 141, 148, 148, 178, 178, 186, 186, 208, 208, 232, 232, 238, 238, 253, 253, 275, 275, 300, 300, 309, 309, 326, 326, 332, 332, 341, 341, 387, 387, 392, 392, 445, 445, 446, 446, 466, 466, 486, 486, 493, 493, 516, 516, 603, 603, 639, 639], "q = (1/2, 1/2, 1/2)": [69, 69, 76, 76, 89, 89, 100, 100, 101, 101, 138, 138, 153, 153, 154, 154, 161, 161, 199, 199, 210, 210, 219, 219, 235, 235, 260, 260, 277, 277, 289, 289, 303, 303, 328, 328, 335, 335, 349, 349, 370, 370, 378, 378, 440, 440, 474, 474, 478, 478, 489, 489, 504, 504, 526, 526, 601, 601, 624, 624], "q = (0, 1/2, 1/2)": [73, 73, 76, 76, 89, 89, 89, 89, 113, 113, 120, 120, 166, 166, 178, 178, 180, 180, 188, 188, 199, 199, 215, 215, 248, 248, 249, 249, 277, 277, 302, 302, 306, 306, 330, 330, 349, 349, 352, 352, 366, 366, 369, 369, 436, 436, 451, 451, 473, 473, 481, 481, 498, 498, 508, 508, 628, 628, 634, 634], "q = (0, 1/2, 0)": [78, 78, 85, 85, 94, 94, 96, 96, 113, 113, 120, 120, 138, 138, 173, 173, 181, 181, 190, 190, 209, 209, 214, 214, 240, 240, 260, 260, 282, 282, 287, 287, 318, 318, 322, 322, 339, 339, 360, 360, 366, 366, 377, 377, 446, 446, 454, 454, 463, 463, 493, 493, 496, 496, 510, 510, 623, 623, 632, 632], "q = (1/2, 1/2, 0)": [80, 80, 82, 82, 90, 90, 91, 91, 111, 111, 120, 120, 156, 156, 156, 156, 183, 183, 193, 193, 203, 203, 212, 212, 244, 244, 255, 255, 275, 275, 289, 289, 310, 310, 322, 322, 335, 335, 361, 361, 365, 365, 367, 367, 442, 442, 472, 472, 480, 480, 495, 495, 501, 501, 511, 511, 612, 612, 625, 625], "q = (1/2, 0, 1/2)": [80, 80, 81, 81, 86, 86, 94, 94, 110, 110, 135, 135, 137, 137, 164, 164, 170, 170, 184, 184, 212, 212, 222, 222, 230, 230, 247, 247, 274, 274, 297, 297, 313, 313, 325, 325, 333, 333, 351, 351, 362, 362, 373, 373, 434, 434, 451, 451, 479, 479, 486, 486, 507, 507, 516, 516, 623, 623, 635, 635], "q = (1/2, 0, 0)": [81, 84, 84, 86, 90, 91, 93, 96, 100, 104, 113, 118, 152, 161, 162, 162, 173, 178, 187, 189, 204, 207, 226, 229, 233, 235, 239, 248, 267, 276, 292, 302, 314, 314, 315, 318, 330, 340, 344, 348, 364, 368, 368, 378, 424, 438, 443, 447, 474, 485, 492, 493, 497, 504, 508, 523, 623, 631, 636, 637]}, "dispersion_cm-1": {"(ζ, 0, 0)": {"ζ = 0": [0, 0, 0, 85, 101, 102, 105, 108, 118, 122, 133, 135, 138, 143, 147, 156, 159, 168, 177, 199, 207, 217, 222, 228, 242, 248, 261, 262, 277, 277, 297, 300, 302, 306, 322, 324, 328, 332, 350, 353, 381, 392, 393, 396, 437, 443, 443, 450, 468, 470, 485, 490, 495, 506, 510, 511, 588, 628, 630, 643], "ζ = 1/4*": [56, 57, 82, 92, 94, 97, 99, 102, 107, 114, 115, 136, 144, 148, 156, 159, 162, 170, 178, 181, 208, 214, 221, 233, 234, 246, 250, 256, 276, 285, 296, 296, 305, 309, 324, 327, 330, 338, 341, 344, 373, 378, 383, 386, 433, 436, 442, 453, 469, 487, 489, 493, 497, 498, 504, 515, 609, 628, 632, 641], "ζ = 1/2": [81, 84, 84, 86, 90, 91, 93, 96, 100, 104, 113, 118, 152, 161, 162, 162, 173, 178, 187, 189, 204, 207, 226, 229, 233, 235, 239, 248, 267, 276, 292, 302, 314, 314, 315, 318, 330, 340, 344, 348, 364, 368, 368, 378, 424, 438, 443, 447, 474, 485, 492, 493, 497, 504, 508, 523, 623, 631, 636, 637]}, "(0, ζ, 0)": {"ζ = 0": [0, 0, 0, 85, 102, 104, 105, 108, 118, 122, 127, 136, 138, 143, 147, 148, 156, 175, 177, 199, 208, 220, 222, 224, 228, 249, 262, 276, 277, 289, 297, 299, 302, 305, 324, 328, 329, 336, 353, 355, 370, 392, 393, 396, 434, 437, 443, 443, 450, 474, 485, 487, 498, 505, 508, 526, 588, 630, 632, 643], "ζ = 1/4*": [45, 50, 74, 89, 94, 104, 104, 108, 108, 116, 121, 130, 138, 138, 157, 162, 164, 167, 188, 197, 207, 211, 221, 226, 238, 249, 251, 264, 281, 289, 291, 299, 311, 314, 321, 324, 334, 339, 341, 359, 367, 384, 386, 390, 437, 442, 450, 452, 453, 472, 481, 492, 498, 502, 507, 520, 603, 629, 630, 640], "ζ = 1/2": [78, 78, 85, 85, 94, 94, 96, 96, 113, 113, 120, 120, 138, 138, 173, 173, 181, 181, 190, 190, 209, 209, 214, 214, 240, 240, 260, 260, 282, 282, 287, 287, 318, 318, 322, 322, 339, 339, 360, 360, 366, 366, 377, 377, 446, 446, 454, 454, 463, 463, 493, 493, 496, 496, 510, 510, 623, 623, 632, 632]}, "(0, 0, ζ)": {"ζ = 0": [0, 0, 0, 85, 101, 102, 106, 108, 118, 122, 135, 138, 139, 147, 148, 156, 159, 166, 177, 199, 207, 217, 221, 228, 242, 246, 255, 262, 277, 277, 297, 302, 302, 306, 322, 324, 328, 336, 353, 355, 381, 392, 393, 396, 437, 442, 443, 450, 450, 468, 485, 488, 495, 506, 510, 526, 588, 614, 630, 643], "ζ = 1/4*": [34, 37, 60, 83, 92, 97, 103, 107, 113, 119, 135, 138, 140, 142, 147, 154, 168, 174, 179, 195, 204, 218, 221, 233, 241, 246, 248, 259, 274, 280, 300, 300, 304, 308, 320, 327, 333, 334, 344, 350, 383, 392, 392, 394, 435, 444, 447, 450, 461, 466, 480, 490, 495, 501, 510, 523, 594, 611, 633, 642], "ζ = 1/2": [64, 64, 69, 69, 92, 92, 105, 105, 119, 119, 128, 128, 141, 141, 148, 148, 178, 178, 186, 186, 208, 208, 232, 232, 238, 238, 253, 253, 275, 275, 300, 300, 309, 309, 326, 326, 332, 332, 341, 341, 387, 387, 392, 392, 445, 445, 446, 446, 466, 466, 486, 486, 493, 493, 516, 516, 603, 603, 639, 639]}}, "density_of_states": {"bin_width_cm-1": 40, "percent_of_modes": [0, 4, 13, 7, 9, 8, 7, 8, 10, 7, 2, 7, 10, 0, 0, 6, 0]}, "mean_frequency_cm-1": 298, "mean_frequency_by_element_cm-1": {"La": 128, "Sc": 297, "In": 183, "O": 373}, "debye_temperature_of_the_mean_frequency_K": 571, "widest_gap_cm-1": 62, "branch_groups": [{"branches": 44, "range_cm-1": [0, 396], "kinetic_energy_percent": {"O": 47, "La": 27, "In": 13, "Sc": 12}}, {"branches": 12, "range_cm-1": [424, 526], "kinetic_energy_percent": {"O": 95}}, {"branches": 4, "range_cm-1": [588, 643], "kinetic_energy_percent": {"O": 94}}], "zero_point_energy_meV_per_atom": 55.3, "vibrational_free_energy_meV_per_atom": {"50 K": 55, "100 K": 53, "200 K": 42, "298 K": 23, "600 K": -75, "1000 K": -262}, "vibrational_entropy_J_per_K_mol_atoms": {"50 K": 1.6, "100 K": 6.0, "200 K": 15.2, "298 K": 22.7, "600 K": 38.4, "1000 K": 50.7}, "isochoric_heat_capacity_J_per_K_mol_atoms": {"50 K": 3.7, "100 K": 9.4, "200 K": 17.0, "298 K": 20.5, "600 K": 23.7, "1000 K": 24.5}, "isochoric_specific_heat_at_298_K_J_per_g_K": 0.385, "mean_on_site_force_constant_N_per_m": {"La": 181, "Sc": 262, "In": 280, "O": 150}, "rms_displacement_along_one_axis_at_298_K_Å": {"La": 0.074, "Sc": 0.064, "In": 0.061, "O": 0.087}, "rms_displacement_along_one_axis_at_0_K_Å": {"La": 0.034, "Sc": 0.039, "In": 0.031, "O": 0.059}, "rms_displacement_by_axis_at_298_K_Å": {"La": {"a": 0.074, "b": 0.073, "c": 0.075}, "Sc": {"a": 0.064, "b": 0.064, "c": 0.064}, "In": {"a": 0.061, "b": 0.06, "c": 0.06}, "O": {"a": 0.085, "b": 0.087, "c": 0.088}}}, "ground_state": {"method": "r²SCAN", "program": "dft", "energy_above_hull_meV_per_atom": 0, "magnetic_order": "none"}, "notes_on_the_results": {"notes": ["The optical frequencies at Γ are without the shift of the longitudinal modes, which takes none above the highest.", "The zone's boundary is listed only where a wave doubles the cell. The softest mode there has 59% of its kinetic energy on La, 20% on In and 15% on O, and moves the atoms mostly along a. La moves furthest."]}, "run_times": {"this_property": ["r²SCAN single point, 37 runs (20 atoms, 32 k-points): 15 to 26 s each on 4 vCPUs (AMD EPYC), summing to 14 min.", "r²SCAN single point, 108 runs (40 atoms, 16 k-points): 10 to 23 s each on 16 vCPUs, summing to 28 min.", "r²SCAN DFPT permittivity and Born charges with their ground state (20 atoms, 36 k-points, further k-points of its own for the field's response): 19 s on 16 vCPUs (AMD EPYC).", "phonopy, phonon spectrum and thermal properties from given force constants (20 atoms): 6 s on 4 vCPUs (AMD EPYC).", "phonopy, phonon density of states from given force constants (20 atoms): 2 s on 4 vCPUs (AMD EPYC).", "phonopy, phonon dispersion from given force constants (20 atoms): 2 s on 4 vCPUs (AMD EPYC).", "Together these used 8.5 vCPU-hours."]}}